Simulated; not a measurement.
{"formula": "Tb16B4Br23", "space_group": "C2/m", "property": "plasma frequency and Fermi velocity", "method": {"name": "r²SCAN+rVV10", "program": "Our DFT code and BoltzTraP2 26.3.1", "known_error": "In our tests on 28 metals, its plasma frequencies missed the measured ones by 13% in the median and were mostly too high, most of all in the magnets Fe and FeSn, at 1.7 and 2.6 times the measured."}, "notes": ["BoltzTraP2 interpolated the bands from 152 irreducible k-points. The sums over the Fermi surface are at 300 K, without spin–orbit coupling. The plasma frequency is Drude's, unscreened. All electrons are taken to have one mean free path λ, which isn't calculated. Correlations that make electrons heavier are left out.", "These are the figures of the magnetic order that is given, and can change much with that order.", "The remaining notes are on the crystal's structure and ground state.", "Tb is calculated as trivalent, with its 4f electrons held in the core, so their moment and levels are left out. Its PAW file is pslibrary's, regenerated with an added f projector that was set by agreement with VASP.", "Without a U, r²SCAN+rVV10 can turn an insulating oxide or halide with moments into a metal.", "r²SCAN+rVV10 can give a metal moments that are too large, or that the real one lacks, and can choose the wrong order."], "caution": "Some of these results are doubtful; see the notes after them.", "structure": {"cell": {"a": 17.463, "b": 11.994, "c": 11.891, "beta": 104.07}, "sites": [["Tb", "4i", 0.1859, 0, 0.7249], ["Tb", "4i", 0.4947, 0, 0.8479], ["Tb", "8j", 0.0007, 0.1918, 0.8463], ["Tb", "8j", 0.1499, 0.3496, 0.0625], ["Tb", "8j", 0.1624, 0.3513, 0.3744], ["B", "4g", 0, 0.3292, 0], ["B", "4i", 0.332, 0, 0.7705], ["Br", "2a", 0, 0, 0], ["Br", "4i", 0.0096, 0, 0.6836], ["Br", "4i", 0.3303, 0, 0.1163], ["Br", "4i", 0.3341, 0, 0.4432], ["Br", "8j", 0.0051, 0.3347, 0.6603], ["Br", "8j", 0.1662, 0.1616, 0.225], ["Br", "8j", 0.1677, 0.1704, 0.5552], ["Br", "8j", 0.1711, 0.168, 0.8945]], "relaxed_in": "r²SCAN+rVV10", "starting_structure": "a measured one from the Crystallography Open Database"}, "values": {"plasma_frequency_eV": 0.27, "rms_fermi_velocity_1e5_m_per_s": 0.92, "resistivity_times_mean_free_path_1e-16_ohm_m2": 668, "lowest_plasma_frequency_eV": 0.23, "highest_plasma_frequency_eV": 0.3, "resistivity_times_mean_free_path_along_best_axis_1e-16_ohm_m2": 536, "resistivity_times_mean_free_path_along_worst_axis_1e-16_ohm_m2": 941, "spin_polarisation_of_current_percent": -89}, "ground_state": {"method": "r²SCAN+rVV10", "program": "our DFT code", "energy_above_hull_meV_per_atom": 1, "magnetic_order_without_4f_moments": "ferromagnetic", "kind_of_order_is_decided_in_this_method": false}, "notes_on_the_results": {"notes": ["The plasma frequency is 0.30 eV along b, 0.28 at 15° from [101] and 0.23 at 7° from [10−1], with a root mean square of 0.27.", "The resistivity times λ is 536 × 10⁻¹⁶ Ω m² along b, 641 at 24° from the normal to the ab plane and 941 at 5° from [10−1], with a harmonic mean of 668.", "The mean plasma frequency is 0.06 eV for the majority spin and 0.26 eV for the minority spin, which add in squares. In these sums the two spins have 0.00 and 0.09 states per eV and atom. With one relaxation time, the current's spin polarisation is 89%, in favour of the minority spin.", "In this method it has few carriers, whose number rests on a slight overlap of the bands, so these figures are only rough.", "The remaining notes are on the crystal's structure and ground state.", "The magnetic order is undecided, since a rougher run with opposed spins, which are slight within the atomic spheres, ended near or below parallel spins and wasn't followed up."]}, "run_times": {"this_property": ["Our DFT code, r²SCAN+rVV10 single point with band energies, 5 runs (43 atoms, 84 k-points, spin-polarised): from 2.5 min (bands at 24 k-points) to 10 min (bands at 320 k-points) on 16 vCPUs (AMD EPYC), summing to 28 min.", "BoltzTraP2, band interpolation and Boltzmann transport, 3 runs (43 atoms, 12 bands): from 2 s (24 irreducible k-points) to 2 s (152 irreducible k-points) on 4 vCPUs (Intel Xeon), summing to 6 s.", "Together these used 7.5 vCPU-hours."]}}